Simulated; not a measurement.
{"formula": "NaPrTiO4", "space_group": "P4/nmm", "property": "dielectric response", "method": {"name": "r²SCAN perturbation theory, at 0 K", "program": "our DFT code", "known_error": "In our tests against measurements, in r²SCAN, electronic permittivities under 5, in transition metals' compounds, were typically 10% off (4 crystals), and static ones from 20 to 40 were 16% off (20, mostly measured at room temperature); in oxides with 4f in the core, three electronic ones were within 7% and four static ones under 30 were 1 to 22% off."}, "notes": ["The indices and the reflectance, at normal incidence, hold well below the gap and above the vibrations, and the polarisability is by Clausius and Mossotti's relation. A single permittivity is a mean over directions, and the single index and the reflectance follow from the mean electronic permittivity. The principal indices are listed lowest first, and the birefringence is their spread.", "Tensors have x along a and y in the plane of a and b, and a Born tensor is that of the atom at its site's listed position, with a row for each direction of the field. An element's sites are numbered in the structure's order.", "The listed frequencies are harmonic, at Γ and transverse, with each degenerate set given once. Stability away from Γ wasn't calculated.", "The remaining notes are on the crystal's structure and ground state.", "Pr is calculated as trivalent, with its 4f electrons held in the core, so their moment and levels are left out. Its PAW file is pslibrary's, regenerated with an added f projector that was set by agreement with VASP.", "Pr's filled 4f level can really lie above the anions' bands, and narrow the gap greatly.", "The gap in r²SCAN is usually too narrow, unless a real 4f level lies inside it."], "structure": {"origin_choice": 2, "cell": {"a": 3.734, "c": 13.087}, "sites": [["Na", "2c", 0.25, 0.25, 0.0826], ["Pr", "2c", 0.25, 0.25, 0.3903], ["Ti", "2c", 0.25, 0.25, 0.7749], ["O", "2c", 0.25, 0.25, 0.5715], ["O", "2c", 0.25, 0.25, 0.9081], ["O", "4f", 0.75, 0.25, 0.262]], "relaxed_in": "r²SCAN", "starting_structure": "a calculated one from the Materials Project"}, "values": {"static_permittivity": 22.5, "electronic_permittivity": 4.19, "ionic_permittivity": 18.3, "refractive_index": 2.05, "principal_refractive_indices": [1.981, 2.08, 2.08], "birefringence": 0.1, "reflectance_below_the_gap": 0.118, "electronic_polarisability_Å3_per_formula_unit": 11.2, "static_permittivity_tensor": [[28.5, 0, 0], [0, 28.5, 0], [0, 0, 10.5]], "electronic_permittivity_tensor": [[4.33, 0, 0], [0, 4.33, 0], [0, 0, 3.92]], "born_charges_e": [{"site": "Na", "mean": 1.22, "tensor": [[1.07, 0, 0], [0, 1.07, 0], [0, 0, 1.52]]}, {"site": "Pr", "mean": 3.61, "tensor": [[3.69, 0, 0], [0, 3.69, 0], [0, 0, 3.44]]}, {"site": "Ti", "mean": 4.93, "tensor": [[5.46, 0, 0], [0, 5.46, 0], [0, 0, 3.87]]}, {"site": "O1", "mean": -2.43, "tensor": [[-2.47, 0, 0], [0, -2.47, 0], [0, 0, -2.36]]}, {"site": "O2", "mean": -1.96, "tensor": [[-1.17, 0, 0], [0, -1.17, 0], [0, 0, -3.53]]}, {"site": "O3", "mean": -2.69, "tensor": [[-2.04, 0, 0], [0, -4.55, 0], [0, 0, -1.47]]}], "infrared_active_frequencies_cm-1": [83, 138, 151, 180, 228, 248, 326, 460, 533, 619, 835], "permittivity_that_each_adds": [2.97, 4.46, 0.51, 3.38, 0.82, 0.01, 4.46, 0.66, 0.01, 0.82, 0.21], "other_optical_frequencies_cm-1": [67, 114, 143, 147, 220, 238, 245, 276, 305, 307, 329, 428, 528, 619, 909], "highest_polar_longitudinal_frequency_cm-1": 916}, "ground_state": {"method": "r²SCAN", "program": "our DFT code", "energy_above_hull_meV_per_atom": 0, "magnetic_order_without_4f_moments": "none"}, "notes_on_the_results": {"notes": ["Of the 18.3 that the ions add to the mean permittivity, 4.46 comes from the vibration at 326 cm⁻¹ (kinetic energy 68% O and 30% Ti), 4.46 from that at 138 cm⁻¹ (47% O, 30% Pr and 19% Ti) and 3.38 from that at 180 cm⁻¹ (94% O). The lowest vibration that adds 0.1 or more is at 83 cm⁻¹ (85% Na and 13% Pr), and adds 2.97. The polar vibrations' mean frequency, weighted by what each adds and taken over inverse squares, is 146 cm⁻¹.", "The lowest optical vibration's kinetic energy is 69% Pr, 15% O and 14% Ti, and the highest one's 74% O and 26% Ti.", "The structure's symmetry forbids piezoelectricity."]}, "run_times": {"this_property": ["Our DFT code, r²SCAN DFPT Γ-point phonons, permittivity and Born charges with their ground state (14 atoms, 50 k-points, 144-point k-mesh for the field's response in a reduced basis, 288-point k-mesh for the sum of the electric susceptibility): 2.6 min on 16 vCPUs (AMD EPYC)."]}}